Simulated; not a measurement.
{"formula": "LiSm2OsO6", "space_group": "P2_1/c", "property": "Bader charges", "method": {"name": "r²SCAN, with Bader's analysis of the density", "program": "our DFT code", "known_error": "In our tests on ten compounds of lanthanides with 4f in the core, our DFT code's charge on the lanthanide was 0.03 to 0.08 e higher than VASP's, and no other element's differed by more."}, "notes": ["A Bader charge is not an oxidation state: in a salt it's usually smaller, and in an alloy it also counts how the atoms share the space.", "Our own script averages the atoms' charges, and gives any maximum of the density on a bond between two like atoms of a non-metal or metalloid to those atoms.", "The values leave out spin–orbit coupling.", "The remaining notes are on the crystal's structure and ground state.", "Sm is calculated as trivalent, with its 4f electrons held in the core, so their moment and levels are left out. Its PAW file is pslibrary's, regenerated with an added f projector that was set by agreement with VASP.", "Sm's empty 4f level may really lie below the conduction band, and narrow the gap.", "A non-collinear magnetic order, of which none was calculated, may be lower.", "With spin–orbit coupling a gap in r²SCAN is usually too narrow, so it needn't be nearer the real one than the gap without.", "The ground state's values with spin–orbit coupling are our DFT code's without it, plus the changes that VASP finds in r²SCAN, since our DFT code can't add it with our PAW files that hold 4f electrons in the core.", "The magnetic orders were compared without spin–orbit coupling, which is strong on Os, and can change which is lowest.", "r²SCAN can choose the wrong magnetic order, or give one to a crystal that really has none."], "caution": "The crystal's structure or ground state is in some doubt; see the notes after the results.", "values": {"mean_charges_e": {"Li": 0.9, "Sm": 2.21, "Os": 2.25, "O": -1.26}, "mean_basin_volumes_Å3": {"Li": 2.9, "Sm": 14.8, "Os": 10.4, "O": 12.6}}, "structure": {"cell": {"a": 5.367, "b": 5.762, "c": 9.295, "beta": 124.53}, "sites": [["Li", "2a", 0, 0, 0], ["Sm", "4e", 0.2301, 0.0739, 0.7487], ["Os", "2d", 0.5, 0, 0.5], ["O", "4e", 0.1505, 0.1835, 0.4499], ["O", "4e", 0.2669, 0.7097, 0.4442], ["O", "4e", 0.3598, 0.0347, 0.2552]], "relaxed_in": "r²SCAN", "starting_structure": "a calculated one from the Materials Project"}, "ground_state": {"method": "r²SCAN", "program": "our DFT code", "energy_above_hull_meV_per_atom": 0, "magnetic_order_without_4f_moments": "antiferromagnetic"}, "notes_on_the_results": {"notes": ["The remaining notes are on the crystal's structure and ground state.", "The ground state's band edges weren't searched for again with spin–orbit coupling, so its gap with that may be too wide.", "Without a U, the gap in r²SCAN of a compound with moments on an open d shell can be several times too narrow."]}, "run_times": {"this_property": ["Our DFT code, r²SCAN single point with Bader charges (40 atoms, 96 k-points, spin-polarised): 83 s on 16 vCPUs (AMD EPYC)."]}}